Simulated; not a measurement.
{"formula": "LaPdBi", "space_group": "F-43m", "property": "relaxed structure and ground state", "method": {"name": "BEEF-vdW", "program": "VASP 6.6.1", "in_general": "The crystal is relaxed with density functional theory in VASP, a plane-wave PAW code, using BEEF-vdW, a nonlocal van der Waals functional that was trained on molecules, solids and surfaces, with spin. DFT starts from a learned potential's guess (PET-MAD or PET-OMat) where that lies near the starting structure, and from the starting structure too where the guess goes far. A few collinear magnetic orders are tried wherever a moment survives, and the relaxation keeps the starting symmetry unless such an order lowers it. All this is at 0 K, for perfectly ordered crystals, without zero-point energy, spin–orbit coupling or a Hubbard U. VASP gives the energies, forces and stresses, and our own optimiser moves the atoms and the cell, with the stress corrected for the finite cutoff.", "caveats": ["Spin–orbit coupling, which is left out, may narrow or close this gap. In our tests on 266 insulators with bismuth, pooled over methods from PBE and r²SCAN to hybrids and G₀W₀, it took 0.45 eV off the gap in the median, and up to 1.7."]}, "structure": {"cell": {"a": 7.015}, "sites": [["La", "4a", 0, 0, 0], ["Pd", "4c", 0.25, 0.25, 0.25], ["Bi", "4b", 0.5, 0.5, 0.5]], "relaxed_in": "BEEF-vdW", "starting_structure": "a calculated one from the Materials Project", "before_relaxation": {"space_group": "F-43m", "cell": {"a": 6.925}, "sites": [["La", "4a", 0, 0, 0], ["Pd", "4c", 0.25, 0.25, 0.25], ["Bi", "4b", 0.5, 0.5, 0.5]]}}, "values": {"volume_Å3_per_atom": 28.77, "density_g_per_cm3": 8.74, "formation_energy_eV_per_atom": -0.948, "band_gap_eV": 0.19, "least_direct_gap_eV": 0.19, "magnetic_order": "none"}, "notes_on_the_results": {"notes": ["Relaxed LaPdBi: space group F-43m, 3 atoms in the primitive cell, 28.77 Å³ per atom, 8.74 g/cm³", "Neighbours: La has 4 Pd at 3.04 Å and 6 Bi at 3.51 Å. Pd has 4 La at 3.04 Å and 4 Bi at 3.04 Å. Bi has 4 Pd at 3.04 Å and 6 La at 3.51 Å.", "Formation energy: −0.948 eV per atom, from double hcp La (space group P6_3/mmc), fcc Pd (space group Fm-3m, ferromagnetic in BEEF-vdW, unlike the real metal) and rhombohedral Bi (space group R-3m).", "Magnetism: no moments survive from a start with parallel spins.", "Band gap (BEEF-vdW): 0.19 eV, direct, at Γ. Spin–orbit coupling, which is left out, may narrow or close this gap. In our tests on 266 insulators with bismuth, pooled over methods from PBE and r²SCAN to hybrids and G₀W₀, it took 0.45 eV off the gap in the median, and up to 1.7."]}, "run_times": {"this_calculation": ["VASP, BEEF-vdW single point, 2 runs (3 atoms): 21 s (6×6×6 k-mesh) and 32 s (4×4×4 k-mesh, spin-polarised, light settings) on 16 vCPUs (Intel Xeon).", "The learned potential PET-OMat, finite-difference Hessian to precondition DFT's relaxation (3 atoms): 10 s on 4 vCPUs (Intel Xeon).", "VASP, BEEF-vdW relaxation (3 atoms, 5×5×5 k-mesh, 3 steps): 56 s on 16 vCPUs (Intel Xeon).", "VASP, BEEF-vdW single point with band energies (3 atoms, 6×6×6 k-mesh, bands at 72 k-points): 49 s on 16 vCPUs (Intel Xeon).", "Together these used 43 vCPU-minutes."]}}